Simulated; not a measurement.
{"formula": "CaNiSn2", "space_group": "P2_1/m", "property": "plasma frequency and Fermi velocity", "method": {"name": "r²SCAN", "program": "The DFT code and BoltzTraP2 26.3.1", "known_error": "In our tests on 28 metals, its plasma frequencies missed the measured ones by 13% in the median and were mostly too high, most of all in the magnets Fe and FeSn, at 1.7 and 2.6 times the measured."}, "notes": ["BoltzTraP2 interpolated the bands from 2328 irreducible k-points. The sums over the Fermi surface are at 300 K, without spin–orbit coupling. The plasma frequency is Drude's, unscreened. All electrons are taken to have one mean free path λ, which isn't calculated. Correlations that make electrons heavier are left out."], "structure": {"cell": {"a": 4.441, "b": 4.426, "c": 9.584, "beta": 103.27}, "sites": [["Ca", "2e", 0.1126, 0.25, 0.2226], ["Ni", "2e", 0.3204, 0.25, 0.6418], ["Sn", "2e", 0.4505, 0.25, 0.9064], ["Sn", "2e", 0.7493, 0.25, 0.4984]], "relaxed_in": "r²SCAN", "starting_structure": "a calculated one from the Alexandria database"}, "values": {"plasma_frequency_eV": 4.59, "rms_fermi_velocity_1e5_m_per_s": 6.7, "resistivity_times_mean_free_path_1e-16_ohm_m2": 16.1, "lowest_plasma_frequency_eV": 4.22, "highest_plasma_frequency_eV": 4.91, "resistivity_times_mean_free_path_along_best_axis_1e-16_ohm_m2": 13.7, "resistivity_times_mean_free_path_along_worst_axis_1e-16_ohm_m2": 19.2}, "ground_state": {"method": "r²SCAN", "program": "dft", "energy_above_hull_meV_per_atom": 10, "magnetic_order": "none"}, "notes_on_the_results": {"notes": ["The plasma frequency is 4.91 eV along b, 4.61 along a and 4.22 normal to the ab plane, with a root mean square of 4.59. On their own k-mesh, these sums have 0.41 states per eV and atom at the Fermi level.", "The resistivity times λ is 13.7 × 10⁻¹⁶ Ω m² along b, 16.3 along a and 19.2 normal to the ab plane, with a harmonic mean of 16.1.", "The remaining notes are on the crystal's structure and ground state.", "The crystal's structure is within 0.1 Å of space group Cmcm."]}, "run_times": {"this_property": ["r²SCAN single point with band energies, 8 runs (8 atoms, 252 k-points): from 12 s (bands at 124 k-points) to 33 s (bands at 320 k-points) on 16 vCPUs, summing to 3.1 min.", "BoltzTraP2, band interpolation and Boltzmann transport, 4 runs (8 atoms, 6 bands): from 4 s (124 irreducible k-points) to 26 s (2,328 irreducible k-points) on 4 vCPUs (AMD EPYC), summing to 42 s.", "Together these used 52 vCPU-minutes."]}}